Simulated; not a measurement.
{"formula": "SrCaPtAu", "space_group": "Amm2", "property": "plasma frequency and Fermi velocity", "method": {"name": "r²SCAN", "program": "The DFT code and BoltzTraP2 26.3.1", "known_error": "In our tests on 28 metals, its plasma frequencies missed the measured ones by 13% in the median and were mostly too high, most of all in the magnets Fe and FeSn, at 1.7 and 2.6 times the measured."}, "notes": ["BoltzTraP2 interpolated the bands from 335 irreducible k-points. The sums over the Fermi surface are at 300 K, without spin–orbit coupling. The plasma frequency is Drude's, unscreened. All electrons are taken to have one mean free path λ, which isn't calculated. Correlations that make electrons heavier are left out."], "values": {"plasma_frequency_eV": 4.12, "rms_fermi_velocity_1e5_m_per_s": 6.63, "resistivity_times_mean_free_path_1e-16_ohm_m2": 20.7, "lowest_plasma_frequency_eV": 3.31, "highest_plasma_frequency_eV": 4.78, "resistivity_times_mean_free_path_along_best_axis_1e-16_ohm_m2": 16.4, "resistivity_times_mean_free_path_along_worst_axis_1e-16_ohm_m2": 31.3}, "structure": {"cell": {"a": 4.51, "b": 4.126, "c": 11.123}, "sites": [["Sr", "2a", 0, 0, 0], ["Ca", "2b", 0.5, 0, 0.281], ["Pt", "2a", 0, 0, 0.7227], ["Au", "2b", 0.5, 0, 0.5695]], "relaxed_in": "r²SCAN", "starting_structure": "a calculated one from the Alexandria database"}, "ground_state": {"method": "r²SCAN", "program": "dft", "energy_above_hull_meV_per_atom": 20, "magnetic_order": "none"}, "notes_on_the_results": {"notes": ["The plasma frequency is 4.78 eV along a, 4.15 along b and 3.31 along c, with a root mean square of 4.12. On their own k-mesh, these sums have 0.38 states per eV and atom at the Fermi level.", "The resistivity times λ is 16.4 × 10⁻¹⁶ Ω m² along a, 19.2 along b and 31.3 along c, with a harmonic mean of 20.7."]}, "run_times": {"this_property": ["r²SCAN single point with band energies, 3 runs (4 atoms, 480 k-points): from 24 s (bands at 136 k-points) to 45 s (bands at 320 k-points) on 4 vCPUs (Intel Xeon), summing to 97 s.", "BoltzTraP2, band interpolation and Boltzmann transport, 2 runs (4 atoms, 2 bands): 7 s (136 irreducible k-points) and 7 s (335 irreducible k-points) on 4 vCPUs (Intel Xeon).", "Together these used 7.4 vCPU-minutes."]}}